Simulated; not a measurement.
{"reaction": "SiH3Me + H2O → SiH3(OH) + CH4", "what": "Exchange of Me in methylsilane with H2O, in the gas", "ligands": {"Me": "methyl", "OH": "hydroxo"}, "about": "Each species is calculated as one uncharged molecule in vacuum, in its lowest form found, whatever its form in a real solid, liquid or vapour. Molecules are chosen to fill series, and some have never been made.", "series": ["Exchange of X in SiH3X with H2O, in the gas", "Exchange of Me in SiMeZ3 with H2O, in the gas", "Exchange of Me in SiH3Me with a co-reactant, in the gas"], "method": {"program": "The DFT code, in Gaussian basis sets, with all electrons and scalar relativity (X2C).", "structures": "Shapes, conformers and spins were searched with the learned potential OrbMol-v2. The lowest few of each spin were then relaxed in PBE0-D3(BJ), which also gave the harmonic vibrations. That used x2c-TZVPPall on C and H, and the energies' basis on other atoms.", "energies": "Single points on those structures, each with a search for lower electronic states, in x2c-TZVPPall (quadruple zeta from K on) with added diffuse functions, and with no counterpoise correction. Open shells are unrestricted, and so is a singlet where that lowers it. Each species has the spin that is lowest in ωB97M-V, which is the main method. ωB97M(2) is a double hybrid.", "CCSD(T)": "On restricted Hartree–Fock orbitals, in x2c-TZVPPall, plus MP2's change on going to x2c-QZVPPall with added diffuse functions. Hf to Hg instead have cc-pwCVTZ-PP and cc-pwCVQZ-PP, with core potentials. The valence is correlated, with any shells just under it, and the rest is frozen. It isn't extrapolated to a complete basis.", "thermal_terms": "An ideal gas at 1 bar, of rigid rotors with PBE0-D3(BJ)'s unscaled harmonic vibrations. The entropy of modes under about 100 cm⁻¹ is damped by Grimme's formula. Only one conformer counts, so entropies and free energies of floppy molecules are rough. All the methods share these terms, and the spin–orbit shift.", "charges_and_bond_orders": "Intrinsic charges and spin populations come from the DFT code's own form of intrinsic atomic orbitals, and bond orders are Wiberg–Mayer indices in similar orbitals.", "spin_orbit_coupling": "Only degenerate radicals' first-order lowering is counted, from their PBE0 orbitals, or for a free atom from the DFT code's built-in PBE atom."}, "check_against_measurements": "On 30 measured exchange enthalpies (nearly all the mean, per ligand, of replacing all of a centre's halides, methyls or hydrides with HF or water), ωB97M-V is off by a mean of 5 kJ/mol (11%), and passes the marks that were set beforehand. Its changes between like molecules are 19% off, and 58 of the 58 clear ones have the right sign. The other methods' mean errors are PBE0-D3(BJ) 15% on 32, r²SCAN-D4 10% on 32, ωB97M(2) 9.7%, CCSD(T) 7.6%. Cases that the two ωB97M functionals were probably fitted to don't count for those.", "check_of_the_search": "Of 139 random reactions that were searched again, with 2.5 times the effort and other random starts, 0 of 263 species and 2 of 32 saddles came out over 4 kJ/mol lower. The largest fall in a barrier was 41 kJ/mol (13%). The reaction enthalpies moved by a mean of 0.1 kJ/mol (0.04%). That leaves out 1 whose repeat hadn't ended.", "products_less_reactants": {"enthalpy_at_298_K_kJ_per_mol": {"ωB97M-V": -84.9, "PBE0-D3(BJ)": -77.9, "r²SCAN-D4": -87.0, "ωB97M(2)": -86.0, "CCSD(T)": -87.2}, "agreement": "The 5 values agree on its sign. They span 9 kJ/mol, or 11% of ωB97M-V's.", "its_parts_kJ_per_mol": {"ωB97M-V electronic energy": -86.0, "spin–orbit shift": 0.0, "PBE0-D3(BJ) zero-point energy": 1.9, "heating to 298 K": -0.8}, "PBE0-D3(BJ)_entropy_at_298_K_J_per_mol_K": 0, "ωB97M-V_Gibbs_energy_at_1_bar_kJ_per_mol": {"298 K": -85, "500 K": -84, "700 K": -84}, "D3(BJ)_dispersion's_part_of_PBE0's_value_kJ_per_mol": 1.9}, "barrier": {"path": "One step, in the reactant's spin, in which one molecule of the co-reactant binds to the centre, and passes a hydrogen to the leaving ligand's donor atom. No other mechanism was searched, and one may be faster. Any complex of the two reactants isn't calculated here. Where a Lewis acid meets a base such as NH3 or H2O, the barrier from their complex can be higher by 100 kJ/mol or more.", "search": "It's the lowest found in 16 tries with the learned potential OrbMol-v2, refined in PBE0-D3(BJ). It was followed downhill to both sides in PBE0-D3(BJ) too.", "check_against_measurements": "This kind of step is unchecked, as the check had no such case. A check on 9 measured activation energies (of β-hydride elimination from alkyls of B, Al and Ga, and of the decay of SiH4, Si2H6 and GeH4) missed its marks, as only 5 gave a saddle in PBE0. With ωB97M-V added for such saddles, 9 of the same cases give one, and ωB97M-V is off by a mean of 10 kJ/mol (6.3%), and most on Si2H6, whose saddle lies under its products. Its changes between like molecules are 83% off, and too few are clear for a verdict.", "from_the_separate_reactants_to_the_saddle_without_tunnelling": {"enthalpy_at_298_K_kJ_per_mol": {"ωB97M-V": 187.5, "PBE0-D3(BJ)": 177.9, "r²SCAN-D4": 172.1, "ωB97M(2)": 195.4, "CCSD(T)": 197.0}, "agreement": "The 5 values agree on its sign. They span 25 kJ/mol, or 13% of ωB97M-V's.", "its_parts_kJ_per_mol": {"ωB97M-V electronic energy": 194.9, "spin–orbit shift": 0.0, "PBE0-D3(BJ) zero-point energy": -1.5, "heating to 298 K": -5.9}, "PBE0-D3(BJ)_entropy_at_298_K_J_per_mol_K": -135, "ωB97M-V_Gibbs_energy_at_1_bar_kJ_per_mol": {"298 K": 228, "500 K": 256, "700 K": 284}, "D3(BJ)_dispersion's_part_of_PBE0's_value_kJ_per_mol": -5.7}, "saddle_in_PBE0-D3(BJ)": {"imaginary_wavenumber_cm⁻¹": 1331, "breaking": [{"bond": "O–H", "length_Å": 1.175, "order": 0.43}, {"bond": "Si–C", "length_Å": 2.205, "order": 0.43}], "forming": [{"bond": "C–H", "length_Å": 1.424, "order": 0.34}, {"bond": "Si–O", "length_Å": 1.892, "order": 0.42}], "moving_hydrogen's_intrinsic_charge_e": 0.34, "centre's_intrinsic_charge_e": 0.81, "atoms_Å": "Si 0.000 0.000 0.000; H 1.211 -0.877 0.087; H -0.347 0.131 -1.430; H -0.974 -0.904 0.701; C 1.521 1.576 0.258; H 2.188 1.186 1.025; H 1.940 1.360 -0.725; H 1.516 2.673 0.341; O -0.981 1.477 0.659; H 0.160 1.755 0.635; H -1.381 1.336 1.522"}}, "rates": {"method": "Transition-state theory for this one path, with no tunnelling or recrossing, for a free precursor molecule in 100 Pa of the co-reactant. It's capped where the step or its reverse would outrun the collisions of hard spheres 5 Å across. Where the two bind by over about 90 kJ/mol, most of the precursor can be held as their complex, and reacts more slowly than this. It's the forward rate alone, in the high-pressure limit, so a small molecule at a reactor's pressure can be far slower, and a surface far faster. The rates aren't checked against measurements, and an error of 10 kJ/mol changes one 8-fold at 300 °C. The methods share their entropies, whose error can be tenfold too, and isn't in the spread.", "200 °C": {"log10_of_the_rate_per_s": {"ωB97M-V": -17.8, "PBE0-D3(BJ)": -16.8, "r²SCAN-D4": -16.1, "ωB97M(2)": -18.7, "CCSD(T)": -18.9}, "spread_across_methods_in_powers_of_ten": 2.8, "in_ωB97M-V": {"set_by": "the saddle", "ΔH_kJ_per_mol": 187, "log10_of_the_prefactor_of_exp(−ΔH/RT)_per_s": 2.8}}, "300 °C": {"log10_of_the_rate_per_s": {"ωB97M-V": -14.2, "PBE0-D3(BJ)": -13.3, "r²SCAN-D4": -12.8, "ωB97M(2)": -14.9, "CCSD(T)": -15.0}, "spread_across_methods_in_powers_of_ten": 2.3, "in_ωB97M-V": {"set_by": "the saddle", "ΔH_kJ_per_mol": 188, "log10_of_the_prefactor_of_exp(−ΔH/RT)_per_s": 2.9}}, "400 °C": {"log10_of_the_rate_per_s": {"ωB97M-V": -11.6, "PBE0-D3(BJ)": -10.8, "r²SCAN-D4": -10.4, "ωB97M(2)": -12.2, "CCSD(T)": -12.3}, "spread_across_methods_in_powers_of_ten": 1.9, "in_ωB97M-V": {"set_by": "the saddle", "ΔH_kJ_per_mol": 189, "log10_of_the_prefactor_of_exp(−ΔH/RT)_per_s": 3.1}}}, "species": [{"species": "SiH3Me", "name": "methylsilane", "formula": "CH6Si", "spin": "singlet", "starts_relaxed": {"by the learned potential": 16, "by DFT, until clearly higher": 3}, "in_PBE0-D3(BJ)": {"bonds_to_the_centre": [{"ligand": "H", "count": 3, "distances_Å": {"Si–H": 1.487}, "bond_order": 0.96, "relaxed_force_constant_N_per_m": 280, "ligand's_intrinsic_charge_e": -0.13}, {"ligand": "Me", "count": 1, "distances_Å": {"Si–C": 1.87}, "bond_order": 0.95, "relaxed_force_constant_N_per_m": 289, "ligand's_intrinsic_charge_e": -0.27}], "angles_degrees": {"C–Si–H": [111], "H–Si–H": [108]}, "centre's_charge_e": {"intrinsic": 0.65, "Bader": 2.72}, "dipole_moment_D": 0.82, "highest_filled_level_eV": -9.23, "orbital_gap_eV": 9.03, "zero_point_energy_kJ_per_mol": 159.6, "entropy_at_298_K_J_per_mol_K": 255, "strongest_harmonic_infrared_bands_[cm⁻¹,km/mol]": [[515, 17], [880, 124], [934, 200], [951, 71], [2213, 326]], "atoms_Å": "Si 0.000 0.000 0.000; H 0.834 -1.147 -0.449; H -0.952 0.337 -1.092; H -0.787 -0.435 1.185; C 1.072 1.473 0.422; H 1.771 1.227 1.223; H 1.650 1.793 -0.446; H 0.460 2.315 0.752"}}, {"species": "H2O", "name": "water", "formula": "H2O", "smiles": "O", "spin": "singlet"}, {"species": "SiH3(OH)", "name": "hydroxysilane", "formula": "H4OSi", "spin": "singlet", "starts_relaxed": {"by the learned potential": 24, "by DFT, until clearly higher": 3}, "in_PBE0-D3(BJ)": {"bonds_to_the_centre": [{"ligand": "H", "count": 3, "distances_Å": {"Si–H": 1.479}, "bond_order": 0.94, "relaxed_force_constant_N_per_m": 291, "ligand's_intrinsic_charge_e": -0.13}, {"ligand": "OH", "count": 1, "distances_Å": {"Si–O": 1.649}, "bond_order": 0.8, "relaxed_force_constant_N_per_m": 463, "ligand's_intrinsic_charge_e": -0.46}], "angles_degrees": {"H–Si–H": [108, 110], "H–Si–O": [106, 112]}, "centre's_charge_e": {"intrinsic": 0.92, "Bader": 2.87}, "dipole_moment_D": 1.28, "highest_filled_level_eV": -8.76, "orbital_gap_eV": 8.26, "zero_point_energy_kJ_per_mol": 100.8, "entropy_at_298_K_J_per_mol_K": 258, "strongest_harmonic_infrared_bands_[cm⁻¹,km/mol]": [[196, 96], [846, 185], [986, 173], [2205, 253], [2254, 96]], "atoms_Å": "Si 0.000 0.000 0.000; H -0.034 -1.278 -0.745; H -1.348 0.300 0.552; H 0.952 -0.102 1.139; O 0.478 1.142 -1.089; H 0.560 2.045 -0.787"}}, {"species": "CH4", "name": "methane", "formula": "CH4", "smiles": "C", "spin": "singlet"}], "run_times": ["search over shapes, conformers and spins, with the learned potential OrbMol-v2, 4 runs (3 to 8 atoms): 11 to 19 s each on 4 vCPUs (AMD EPYC).", "PBE0-D3(BJ) relaxations and vibrations, in the DFT code, 4 runs (3 to 8 atoms): 7 to 18 s each on 4 vCPUs (AMD EPYC).", "single points in four functionals, with PBE0's charges and bond orders, in the DFT code, 5 runs (3 to 11 atoms): 13 to 30 s each on 4 vCPUs (AMD EPYC).", "CCSD(T) in a triple-zeta basis, and MP2 in a quadruple-zeta one, in the DFT code, 2 runs (8 to 11 atoms): 5 to 16 s each on 8 vCPUs (AMD EPYC).", "CCSD(T) in a triple-zeta basis, and MP2 in a quadruple-zeta one, in the DFT code, 3 runs (3 to 6 atoms): 3 to 5 s each on 4 vCPUs (AMD EPYC).", "search for the saddle point, with the learned potential OrbMol-v2 (11 atoms): 82 s on 4 vCPUs (AMD EPYC).", "PBE0-D3(BJ) saddle search and vibrations, in the DFT code (11 atoms): 48 s on 4 vCPUs (AMD EPYC)."]}